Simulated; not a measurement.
{"film": "amorphous InGaZnO₄", "defect": "one H in an oxygen vacancy", "method": "Plane-wave PAW DFT in VASP 6.6.1, with the potentials In_d, Ga_d_GW, Zn, O and H, at 450 eV, in a periodic amorphous cell of about 72 metal atoms, made self-consistent at the one k-point (¼, ¼, ¼). Each run begins with a rough one in PBEsol, which in a charged cell gives a BRMIX warning, as it starts from neutral atoms. Every run is a single point at a structure that r²SCAN relaxed in our DFT code, in a cell that a learned potential had quenched. A defect's structure is a minimum from a search about one site. It needn't be the lowest there, nor its charge the stable one. The cell has one defect for about 100 O, and a uniform background cancels any charge. Its O are matched to the perfect film's by the least movement, which also names any vacant site, and a distance from the defect is from the nearest of that site and its H. r²SCAN and LAK are meta-GGAs, and HSE06 is a screened hybrid. A shift is a core electron's binding energy, as XPS sees it, less its element's mean in the perfect cell. An initial-state shift has no hole, and is that of the depth of r²SCAN's 1s level, for the metals too. A shift with the hole comes from the cost in total energy of taking an electron from one atom's O 1s, In 3d, Ga 2p or Zn 2p shell and out of the cell, while the valence electrons relax, without spin, and the atoms and the other core electrons are held. That cost less the 1s level's depth is set against its mean over eight O, or two atoms of that metal, drawn at random from the perfect cell, and the difference is added to the initial-state shift. A defect's cell is aligned with the perfect one on the levels of the half of the atoms that lie furthest from the defect. The atoms described are any hydroxyl's O, the nearest metal to any H on metal and, where electrons are trapped, the nearby metal or pair of metals whose spheres gain most s electrons in r²SCAN. Beside an H, those must also match the metals that hold the electrons in our DFT code. If that leaves no O or no metal, the most changed one is added, which is that within 4 Å whose 1s level the defect moves most, up or down. In, Ga and Zn count as bonded to O within 2.65, 2.35 and 2.5 Å, and to H within 2.45, 2.2 and 2.25, and H to O within 1.3.", "film's_making": "The film is modelled by 8 cubic, periodic and stoichiometric cells of 168 atoms, with no surface and no hydrogen of their own. A learned potential cooled each from a melt, at 10 K/ps from 1,900 to 700 K, at no pressure. r²SCAN relaxed the cells to zero pressure, though a cube keeps a shear stress of about 1 GPa, and aged them: it put a vacancy (neutral, and +2) or a proton at each O, or a hydride beside each metal atom, relaxed, undid that and relaxed again, and kept any form that was over 0.04 eV lower with no O–O or metal–metal bond. A wider search can still find lower ones. A sputtered or ALD film isn't made so, and its structure may differ.", "known_errors": "An initial-state shift can have the wrong sign beside a defect: in our first 450 or so defects, r²SCAN's hole added 0.4 to 1.0 eV at a hydroxyl, and took 0.3 to 1.0 eV from a metal with trapped electrons, 0.2 ± 0.1 from a hydride's metal and 0.1 ± 0.2 from an O beside a vacancy. Beside a charged defect that was alone, with no free carriers, the shifts would be roughly 0.2 eV higher for each positive charge and lower for each negative one, which can be 100% of them, and that isn't added. The few drawn atoms leave the zero of the shifts with a hole unsure by about 0.04 eV, or 8% of a shift of 0.5 eV. In five defects' cells, a cutoff of 600 eV or four k-points moved r²SCAN's shifts by at most 0.01 eV, or 2% of their mean size. Between gases, such shifts were within about 5% of those of PySCF with all electrons, though each metal had only two or three gases. No larger cell was tried, and no second code has repeated a film.", "lab_check": "Against hydroxyls' measured O 1s shifts in eight crystalline hydroxides and oxyhydroxides, r²SCAN's were 14% (0.16 eV) off on average, mostly too small, which passes our bar of 25%. LAK's and HSE06's were 12% off. In amorphous InGaZnO₄, ZnGa₂O₄ and ZnAl₂O₄, seven separations of O 1s from a metal's line, less the same in that metal's own oxide, were 92% (0.23 eV) off in r²SCAN, which misses that bar, though the sources themselves scatter by 0.1 to 0.3 eV. The shifts of metal–metal bonds in GaSe and InSe had the right sign and were 33% too small, but are too few for a test. No shift at a vacancy or a hydride was checked.", "series": "XPS shifts: single H atoms in oxygen vacancies in amorphous InGaZnO₄", "cell": {"name": "cell 4, site 73", "atoms_with_no_defect": "In24 Ga24 Zn24 O96", "side_Å": 12.96, "film's_density_g/cm³": 5.84}, "charge": "+1", "hydrogen_is": "H on metal", "metals_about_the_vacant_site_in_the_perfect_film": "In2Ga", "atoms_within_4_Å_of_the_defect_or_described_below,_by_their_numbers_in_this_cell,_xyz_in_Å": "the vacant site: -0.06 -0.34 0.16; H 167: 0.00 0.00 0.00; Ga 42: -0.16 1.36 1.00; In 5: 1.86 0.08 -0.71; O 163: 2.02 0.96 1.27; In 4: -0.97 -2.78 0.95; O 143: -2.08 1.67 0.69; O 92: -2.52 -1.67 0.30; O 76: 0.11 2.87 -0.01; O 122: -0.19 1.07 2.80; O 74: 1.36 -0.96 -2.55; O 152: -0.31 1.56 -2.66; O 78: 1.13 -3.04 1.26; In 3: -1.63 2.60 -1.29; O 79: -0.25 -3.48 -1.17; O 111: 3.20 -1.37 -0.17; In 19: -3.44 0.05 1.08; O 149: -1.72 -1.18 -2.85; O 125: 2.65 1.49 -2.03; In 13: -0.03 -2.38 -2.93; In 7: 1.72 0.44 3.39; O 110: -0.80 -2.72 3.01; Ga 40: -1.61 0.52 -3.57; Ga 26: 2.89 -2.97 0.62", "atoms": [{"line": "O 1s of atom 163", "is": "the most changed O within 4 Å", "neighbours_(and_how_many_O_each_metal_has)": "Ga at 2.00 Å (6 O), In at 2.17 Å (4 O), In at 2.21 Å (5 O), Ga at 2.23 Å (4 O)", "from_the_defect_Å": 2.57, "in_the_perfect_film": "Ga at 1.93 Å (6 O), In at 2.16 Å (5 O), In at 2.19 Å (5 O)", "moved_from_there_Å": 0.12, "initial-state_shift_in_r²SCAN_eV": -0.29, "of_which_the_change_from_the_perfect_film_eV": 0.36, "shift_with_the_hole_eV": {"r²SCAN": -0.49, "LAK": -0.49, "HSE06": -0.51}}, {"line": "Ga 2p of atom 42", "is": "the nearest metal to an H on metal", "neighbours": "O at 1.83, 1.83, 1.97 and 2.23 Å; H at 1.70 Å; nearest metal In at 2.94 Å", "from_the_defect_Å": 1.7, "in_the_perfect_film": "O at 1.83, 1.84, 1.85 and 1.93 Å; nearest metal In at 2.98 Å", "moved_from_there_Å": 0.18, "initial-state_shift_in_r²SCAN_eV": 0.32, "of_which_the_change_from_the_perfect_film_eV": 0.49, "shift_with_the_hole_eV": {"r²SCAN": 0.18, "LAK": 0.18, "HSE06": 0.18}}], "other_atoms_within_4_Å": {"columns": "the atom (and its neighbours), its distance from the defect in Å, its initial-state shift in r²SCAN, and the change in that from the perfect film, in eV", "rows": ["In 5 (4 O and 1 H, was 5 O) 2.00 0.31 0.54", "In 4 (5 O) 2.72 0.27 0.36", "O 143 (In2GaZn) 2.75 0.06 0.04", "O 92 (In3) 2.80 -0.26 0.27", "O 76 (In2Ga) 2.87 -0.14 0.01", "O 122 (InGa2) 3.00 0.35 0.11", "O 74 (In3) 3.04 -0.17 0.21", "O 152 (In2GaZn) 3.10 -0.29 0.04", "O 78 (InGa2Zn) 3.15 0.10 0.16", "In 3 (6 O) 3.33 0.21 -0.02", "O 79 (In2Zn2) 3.42 0.54 0.14", "O 111 (InGa2) 3.44 -0.12 0.08", "In 19 (5 O) 3.52 -0.14 0.09", "O 149 (In2Ga) 3.53 0.03 0.04", "O 125 (In3) 3.66 -0.37 0.05", "In 13 (4 O) 3.70 0.70 0.10", "In 7 (5 O) 3.78 0.28 0.08", "O 110 (InGaZn) 3.79 -0.32 0.17", "Ga 40 (5 O) 3.94 0.02 -0.01", "Ga 26 (4 O) 3.98 -0.12 0.06"]}, "initial-state_shifts_in_r²SCAN_of_the_cell's_95_O": {"mean_change_from_the_perfect_film_of_the_13_within_4_Å_eV": 0.13, "greatest_eV": {"here": 1.16, "at_the_same_sites_in_the_perfect_film": 1.13}, "number_over_+0.8_eV": {"here": 1, "at_the_same_sites_in_the_perfect_film": 1}}, "rough_addition_to_the_shifts_beside_the_defect_if_it_were_alone,_with_no_background_or_free_carriers,_as_a_point_charge_in_the_film's_calculated_static_permittivity_eV": 0.2, "mean_seconds_for_one_hole_on_16_vCPUs,_with_the_last_two_starting_from_r²SCAN's_orbitals": {"the start in PBEsol": 356, "r²SCAN": 479, "LAK": 794, "HSE06": 2690}, "run_times": ["r²SCAN ground state, with core levels and field gradients, in VASP, 2 runs (168 atoms): 680 to 1,881 s each on 16 vCPUs (AMD EPYC, Intel Xeon).", "single points with a core hole in r²SCAN, then LAK, then HSE06, in VASP, 2 runs (168 atoms): 3,123 to 5,520 s each on 16 vCPUs (AMD EPYC, Intel Xeon).", "LAK ground state, with core levels and field gradients, in VASP (168 atoms): 991 s on 16 vCPUs (AMD EPYC).", "HSE06 ground state, with core levels and field gradients, in VASP (168 atoms): 3,443 s on 16 vCPUs (Intel Xeon)."]}